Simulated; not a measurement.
{"material": "amorphous SiO₂/largely crystalline HfO₂ with an oxide layer of Pa", "family": "dipole layers between amorphous silica and largely crystalline hafnia", "design": {"dopant": "Pa", "codopant": null, "share": 50}, "added_cations_1e14_per_cm2": {"Pa": 7.26}, "method": "Learned potentials made this structure. NEP89 quenched the two films, and PET-MAD relaxed them, and then, with every mass set to 25 u, melted the middle of the stack at 5000 K, held it at 3200 K for 4.5 ps, cooled it to 1400 K in 9 ps and then to 100 K, and relaxed it. r²SCAN at 500 eV (PAW, Γ point, dipole correction) then relaxed it for up to 12 steps, towards 0.12 eV/Å. Atoms tagged 0 stayed where the potentials put them, and those tagged 2 moved as one body. The undoped stacks' and crystalline oxides' values were calculated beforehand in the DFT code, with the same PAW files. A threshold shift is the vacuum step of a blank, which is the same stack with a layer of HfO₂, less this stack's.", "check_against_measurements": "This method missed its check: for six elements, differences between mean shifts were 0.32 V off, where 0.25 was allowed and predicting no change gives 0.44. That supports a large change's direction, and not its size. The other quantities are unchecked. No measured shift was compared for Pa.", "limits": "There is no silicon channel, gate metal or fixed charge, and the layer was put at the interface by hand. The potentials have no explicit long-range electrostatics. PET-MAD's energies favour large dipoles more than r²SCAN's do, so it probably exaggerates differences between layers. The slab's free faces can set its gap. The melt's height is fixed by an assumed volume for each oxide, which the added thickness mostly repeats.", "note": "This is one small glass. Its step scatters from glass to glass by 0.6 to 1.2 V, depending on the layer, so only the mean of many is a prediction. A state's shares are as the DFT code divides it among the atoms, and another division would give other shares.", "zero_of_the_shifts": "The blank only adds HfO₂ to HfO₂, which should shift nothing, yet its vacuum step lies 0.26 ± 0.05 V from that of the stack with no layer, for an unknown cause. So the zero of these shifts is unsure by about that much, and those from the blank were mostly more negative than the measured ones.", "threshold_shift_of_all_cells_V": {"mean": -0.263, "standard_error": 0.056, "cells": 127, "mean_from_the_stack_with_no_layer": 0.001}, "r2SCAN": {"vacuum_step_hafnia_less_silica_eV": -1.839, "slab_gap_eV": 2.957, "highest_filled_state_shares": {"Si": 0.0, "O": 0.89, "Hf": 0.02, "Pa": 0.08}, "lowest_empty_state_shares": {"Si": 0.0, "O": 0.15, "Hf": 0.02, "Pa": 0.83}, "threshold_shift_V": -0.094, "largest_force_left_eV_per_angstrom": 0.824, "dopants": {"Pa": {"effective_coordination_number": 6.09, "oxygen_bond_angstrom": 2.221, "share_of_its_oxygens_on_Si": 0.21, "share_of_its_oxygens_on_Hf": 0.74}}, "Si_O_Si_bridges": 43, "oxygens_on_one_Si": 10, "O_O_bonds": 0}, "structure_from_the_learned_potentials": {"cell_angstrom": [10.5, 10.5, 30.0], "elements": "Si O O O O Si Si O O O Si O Si O O Si Si O Si Si O O O O O O O Si O O Si O O O O O O O Si O Si Si O O Si O Si O O O O Si O O O O Si O O O Si O O Si O O Si O O Si Si Si O Hf Hf O O O O O O O O Hf O Hf O O O O O Hf O Hf O Hf O O O O O Hf Hf O O Hf Hf O O O O O Hf Hf O O O O Hf Hf O O O O Hf Hf O O O O Hf Hf O O Hf Hf O Hf Hf O O O Hf O O O O O O O O O O O O O O Pa Pa Pa O O Pa O O Pa O Pa O Pa O Pa", "tags": "0000010110110111001010101011001011000011011001010110110111100001101001002212221211111122212121211221211122121112221111221221121112222221122122111111111111111111111111111111", "positions_angstrom": [[2.89, 8.423, 5.9], [7.888, 6.806, 6.248], [8.286, 2.009, 7.226], [9.665, 8.575, 5.752], [4.387, 8.602, 5.324], [10.299, 2.026, 13.94], [6.776, 9.222, 8.781], [4.242, 3.796, 9.691], [0.002, 5.599, 13.259], [8.072, 8.752, 7.918], [2.629, 2.683, 12.618], [0.003, 6.735, 10.413], [1.938, 3.24, 6.967], [7.619, 0.121, 9.253], [8.563, 6.103, 20.234], [9.203, 5.816, 10.058], [1.843, 8.073, 8.441], [3.144, 2.26, 6.487], [7.02, 6.326, 12.029], [1.388, 6.0, 6.442], [5.845, 2.007, 10.625], [4.971, 0.527, 5.735], [3.656, 1.435, 12.649], [1.742, 9.541, 5.543], [9.402, 4.518, 11.054], [8.966, 5.626, 8.436], [7.814, 6.467, 10.616], [9.353, 4.667, 12.702], [0.643, 9.047, 7.9], [0.4, 2.81, 6.663], [9.058, 0.7, 9.832], [2.182, 4.626, 6.204], [4.522, 9.143, 12.065], [9.356, 3.269, 13.508], [7.006, 9.18, 5.49], [5.868, 2.868, 6.179], [1.496, 6.551, 7.973], [10.315, 5.756, 6.144], [10.267, 9.948, 12.313], [6.186, 8.618, 10.13], [8.16, 8.385, 6.323], [7.005, 1.56, 11.651], [6.703, 2.485, 12.958], [10.125, 0.452, 6.272], [8.85, 5.644, 6.813], [2.119, 2.941, 11.099], [0.329, 9.528, 6.362], [2.149, 8.073, 9.998], [4.987, 1.571, 8.238], [8.453, 1.808, 10.898], [1.374, 10.171, 12.199], [9.874, 1.693, 7.244], [9.732, 10.058, 10.771], [6.824, 10.474, 12.024], [2.157, 7.042, 5.464], [6.736, 7.838, 12.58], [6.075, 9.071, 11.712], [2.314, 5.444, 10.447], [10.143, 1.784, 15.558], [5.635, 9.435, 7.655], [4.702, 1.822, 6.646], [6.578, 3.609, 8.541], [3.113, 8.473, 7.517], [1.583, 6.815, 10.89], [9.74, 0.689, 13.231], [1.97, 3.516, 8.552], [2.65, 3.946, 9.953], [10.328, 1.296, 8.729], [8.047, 4.34, 6.349], [5.407, 2.754, 9.297], [7.188, 3.207, 7.071], [5.518, 9.542, 6.041], [3.45, 2.144, 22.848], [10.449, 0.674, 24.241], [6.474, 0.015, 17.314], [6.945, 2.144, 22.852], [5.194, 4.631, 24.618], [5.2, 7.072, 24.668], [1.72, 8.94, 14.945], [5.201, 9.881, 24.614], [2.258, 7.739, 17.827], [7.156, 9.381, 18.811], [8.956, 0.846, 20.612], [7.126, 4.727, 20.472], [8.023, 1.219, 17.147], [0.068, 5.391, 20.524], [10.446, 4.672, 22.661], [10.444, 7.395, 22.855], [10.454, 9.923, 22.656], [8.849, 3.526, 21.04], [1.702, 9.878, 24.612], [0.741, 7.3, 13.976], [3.446, 4.672, 22.662], [3.474, 0.538, 20.565], [10.447, 2.146, 22.854], [0.073, 9.656, 20.599], [1.659, 8.532, 21.017], [3.447, 7.393, 22.858], [8.695, 4.631, 24.616], [8.704, 8.752, 21.05], [6.952, 7.391, 22.849], [10.411, 2.304, 20.233], [2.983, 9.309, 16.624], [1.748, 3.613, 16.861], [1.701, 1.82, 24.664], [3.45, 0.674, 24.239], [1.369, 5.696, 17.35], [8.693, 7.076, 24.675], [5.657, 5.457, 12.079], [4.265, 8.846, 14.98], [0.13, 6.714, 18.843], [3.453, 9.918, 22.657], [6.948, 5.925, 24.245], [8.696, 3.261, 23.143], [5.303, 3.494, 21.039], [0.034, 4.108, 19.071], [6.891, 9.393, 15.832], [9.961, 9.509, 18.726], [6.946, 0.676, 24.243], [8.697, 8.511, 23.14], [7.275, 3.898, 15.976], [1.695, 4.628, 24.616], [8.701, 9.884, 24.608], [4.907, 3.203, 18.159], [5.75, 7.797, 15.784], [1.697, 8.509, 23.14], [1.251, 0.785, 20.661], [5.466, 0.622, 20.517], [3.34, 5.351, 18.125], [5.195, 1.824, 24.671], [5.196, 3.264, 23.143], [5.2, 8.509, 23.141], [1.691, 7.07, 24.67], [6.948, 9.921, 22.66], [10.442, 5.924, 24.246], [7.29, 10.281, 20.631], [1.454, 3.489, 21.068], [1.698, 3.262, 23.141], [3.444, 5.923, 24.248], [3.48, 3.967, 13.138], [8.695, 1.824, 24.67], [6.948, 4.669, 22.661], [10.106, 0.141, 17.004], [4.938, 8.291, 20.907], [1.944, 7.258, 12.404], [3.087, 2.151, 19.412], [4.754, 8.21, 17.432], [4.634, 3.295, 15.61], [7.055, 6.715, 17.179], [2.128, 5.898, 20.399], [9.761, 5.253, 16.854], [9.942, 8.57, 13.067], [5.474, 5.64, 19.604], [10.192, 1.767, 18.307], [5.398, 5.872, 15.157], [2.979, 0.766, 15.214], [9.452, 8.67, 16.516], [5.726, 4.768, 17.237], [8.82, 7.604, 18.151], [5.492, 4.083, 13.765], [4.517, 0.478, 17.179], [3.303, 9.746, 19.151], [3.597, 7.664, 19.525], [1.328, 2.388, 13.552], [7.925, 5.426, 13.075], [3.078, 9.985, 13.395], [1.467, 6.343, 15.593], [9.033, 3.365, 17.107], [1.566, 0.184, 17.223], [3.561, 4.213, 20.056], [7.504, 3.998, 18.616], [3.115, 2.13, 16.879]]}, "structure_after_r2SCAN": {"cell_angstrom": [10.5, 10.5, 30.0], "elements": "Si O O O O Si Si O O O Si O Si O O Si Si O Si Si O O O O O O O Si O O Si O O O O O O O Si O Si Si O O Si O Si O O O O Si O O O O Si O O O Si O O Si O O Si O O Si Si Si O Hf Hf O O O O O O O O Hf O Hf O O O O O Hf O Hf O Hf O O O O O Hf Hf O O Hf Hf O O O O O Hf Hf O O O O Hf Hf O O O O Hf Hf O O O O Hf Hf O O Hf Hf O Hf Hf O O O Hf O O O O O O O O O O O O O O Pa Pa Pa O O Pa O O Pa O Pa O Pa O Pa", "tags": "0000010110110111001010101011001011000011011001010110110111100001101001002212221211111122212121211221211122121112221111221221121112222221122122111111111111111111111111111111", "positions_angstrom": [[2.89, 8.423, 5.9], [7.888, 6.806, 6.248], [8.286, 2.009, 7.226], [9.665, 8.575, 5.752], [4.387, 8.602, 5.324], [10.388, 1.744, 13.628], [6.776, 9.222, 8.781], [4.237, 3.754, 9.716], [-0.131, 5.581, 13.265], [8.072, 8.752, 7.918], [2.685, 2.272, 12.307], [0.074, 6.721, 10.423], [1.938, 3.24, 6.967], [7.543, 0.156, 9.207], [8.978, 5.54, 19.717], [9.3, 5.803, 10.027], [1.843, 8.073, 8.441], [3.144, 2.26, 6.487], [7.051, 6.189, 11.92], [1.388, 6.0, 6.442], [5.903, 2.057, 10.67], [4.971, 0.527, 5.735], [3.511, 0.909, 12.056], [1.742, 9.541, 5.543], [9.493, 4.46, 10.975], [8.966, 5.626, 8.436], [7.941, 6.475, 10.622], [9.392, 4.535, 12.615], [0.643, 9.047, 7.9], [0.4, 2.81, 6.663], [9.058, 0.63, 9.723], [2.182, 4.626, 6.204], [4.605, 8.941, 11.939], [9.584, 3.121, 13.378], [7.006, 9.18, 5.49], [5.868, 2.868, 6.179], [1.496, 6.551, 7.973], [10.315, 5.756, 6.144], [10.159, 9.725, 12.085], [6.314, 8.459, 10.099], [8.16, 8.385, 6.323], [7.105, 1.407, 11.556], [6.941, 2.226, 12.946], [10.125, 0.452, 6.272], [8.85, 5.644, 6.813], [2.019, 2.882, 10.969], [0.329, 9.528, 6.362], [2.205, 8.044, 9.994], [4.987, 1.571, 8.238], [8.521, 1.74, 10.801], [1.257, 9.964, 12.001], [9.874, 1.693, 7.244], [9.627, 9.851, 10.55], [6.892, 10.321, 11.913], [2.157, 7.042, 5.464], [6.736, 7.66, 12.632], [6.164, 8.906, 11.657], [2.352, 5.43, 10.538], [10.341, 1.36, 15.216], [5.635, 9.435, 7.655], [4.702, 1.822, 6.646], [6.578, 3.609, 8.541], [3.113, 8.473, 7.517], [1.633, 6.834, 10.949], [9.628, 0.54, 12.898], [1.97, 3.516, 8.552], [2.645, 3.957, 9.94], [10.328, 1.296, 8.729], [8.047, 4.34, 6.349], [5.42, 2.742, 9.299], [7.188, 3.207, 7.071], [5.518, 9.542, 6.041], [3.913, 1.575, 22.301], [10.912, 0.105, 23.694], [6.831, -0.419, 16.906], [7.408, 1.575, 22.306], [5.658, 4.062, 24.071], [5.664, 6.504, 24.122], [1.553, 9.026, 15.026], [5.664, 9.312, 24.068], [2.642, 7.354, 17.453], [7.741, 8.863, 18.231], [9.431, 0.226, 20.064], [7.524, 4.198, 20.007], [8.032, 1.103, 16.775], [0.454, 4.82, 20.014], [10.91, 4.103, 22.114], [10.907, 6.826, 22.309], [10.918, 9.354, 22.11], [9.259, 2.948, 20.51], [2.165, 9.309, 24.065], [0.54, 7.212, 14.123], [3.91, 4.104, 22.116], [3.975, -0.044, 20.076], [10.91, 1.578, 22.308], [0.54, 9.041, 19.988], [2.184, 7.982, 20.471], [3.911, 6.824, 22.312], [9.158, 4.062, 24.07], [9.197, 8.166, 20.492], [7.415, 6.822, 22.303], [10.822, 1.706, 19.664], [3.42, 8.956, 16.442], [2.241, 3.338, 16.582], [2.165, 1.251, 24.118], [3.913, 0.105, 23.693], [1.836, 5.359, 16.934], [9.157, 6.507, 24.129], [5.681, 5.351, 11.79], [4.252, 8.373, 14.638], [0.598, 6.289, 18.544], [3.917, 9.349, 22.111], [7.411, 5.356, 23.698], [9.159, 2.692, 22.596], [5.759, 2.922, 20.523], [0.322, 3.554, 18.557], [7.147, 9.131, 15.259], [10.549, 8.921, 18.034], [7.41, 0.107, 23.697], [9.16, 7.942, 22.594], [7.67, 3.671, 15.616], [2.158, 4.059, 24.07], [9.165, 9.315, 24.062], [5.141, 2.888, 17.721], [6.004, 7.539, 15.184], [2.16, 7.94, 22.594], [1.679, 0.2, 20.061], [5.965, 0.074, 19.876], [3.931, 5.164, 17.639], [5.658, 1.256, 24.124], [5.66, 2.694, 22.596], [5.664, 7.94, 22.595], [2.154, 6.501, 24.124], [7.411, 9.352, 22.113], [10.906, 5.355, 23.7], [7.765, 9.672, 20.072], [1.891, 2.932, 20.504], [2.162, 2.693, 22.594], [3.908, 5.354, 23.701], [3.675, 3.4, 12.923], [9.159, 1.255, 24.123], [7.412, 4.1, 22.115], [10.844, -0.411, 16.401], [5.452, 7.858, 20.419], [1.915, 7.349, 12.47], [3.58, 1.605, 19.012], [5.209, 7.844, 16.978], [5.036, 3.081, 15.26], [7.381, 6.37, 16.677], [2.6, 5.31, 19.841], [10.076, 5.082, 16.56], [9.848, 8.412, 12.925], [5.834, 5.189, 19.284], [10.449, 1.224, 17.739], [5.659, 5.573, 14.778], [3.417, 0.514, 14.71], [9.842, 7.952, 15.809], [6.072, 4.511, 16.829], [9.279, 6.897, 17.572], [5.662, 3.871, 13.381], [4.91, 0.079, 16.72], [3.782, 9.222, 18.617], [4.036, 7.127, 19.118], [1.444, 1.97, 13.308], [7.852, 5.118, 12.924], [2.98, 9.604, 13.076], [1.891, 6.092, 15.211], [9.297, 2.9, 16.695], [2.166, 0.054, 16.967], [3.973, 3.626, 19.61], [7.773, 3.613, 18.117], [3.58, 1.784, 16.392]]}, "run_times": ["melt and quench of 2 cells with the learned potential PET-MAD, 64 runs (172 atoms): 2,159 to 5,336 s each on 4 vCPUs (AMD EPYC, Intel Xeon).", "r²SCAN relaxation, 128 runs (172 atoms): 265 to 5,356 s each on 16 vCPUs (AMD EPYC, Intel Xeon).", "HSE06 single point, 4 runs (172 atoms): 489 to 1,378 s each on 16 vCPUs (AMD EPYC, Intel Xeon)."]}